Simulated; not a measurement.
{"formula": "ZnCr2O4", "space_group": "Fd-3m", "property": "relaxed structure and ground state", "method": {"name": "BLYP", "program": "dft", "in_general": "The crystal is relaxed with density functional theory in a plane-wave PAW code, using BLYP, a GGA functional, with spin. DFT starts from a learned potential's guess (PET-MAD or PET-OMat) where that lies near the starting structure, and from the starting structure too where the guess goes far. A few collinear magnetic orders are tried wherever a moment survives, and the relaxation keeps the starting symmetry unless such an order lowers it. All this is at 0 K, for perfectly ordered crystals, without zero-point energy, spin–orbit coupling, a Hubbard U or long-range dispersion forces."}, "structure": {"origin_choice": 2, "cell": {"a": 8.472}, "sites": [["Zn", "8a", 0.125, 0.125, 0.125], ["Cr", "16d", 0.5, 0.5, 0.5], ["O", "32e", 0.2618, 0.2618, 0.2618]], "relaxed_in": "BLYP", "starting_structure": "a measured one from the Crystallography Open Database", "before_relaxation": {"space_group": "Fd-3m", "origin_choice": 2, "cell": {"a": 8.329}, "sites": [["Zn", "8a", 0.125, 0.125, 0.125], ["Cr", "16d", 0.5, 0.5, 0.5], ["O", "32e", 0.2666, 0.2666, 0.2666]]}}, "values": {"volume_Å3_per_atom": 10.86, "density_g_per_cm3": 5.1, "formation_energy_eV_per_atom": -2.007, "band_gap_eV": 1.7, "least_direct_gap_eV": 1.7, "magnetic_order": "antiferromagnetic", "net_spin_moment_μB_per_formula_unit": 0.0, "largest_atomic_spin_moment_μB": 2.37}, "measured": ["Measured at 298 K: a = 8.329 Å (Levy, American Mineralogist, 2005; COD 9003703). The relaxed volume is 5.2% larger. In the measured cell, the relaxed fractional coordinates put every atom within 0.07 Å of its measured place."], "notes_on_the_results": {"notes": ["Relaxed ZnCr₂O₄: space group Fd-3m, 14 atoms in the primitive cell, 10.86 Å³ per atom, 5.10 g/cm³", "Neighbours: Zn has 4 O at 2.01 Å [ZnO₄ tetrahedron]. Cr has 6 O at 2.02 Å [CrO₆ octahedron, angles 84 to 96°]. O has 1 Zn at 2.01 Å and 3 Cr at 2.02 Å. The shortest Cr–Cr distance is 3.00 Å, Zn–Cr 3.51 Å and Zn–Zn 3.67 Å.", "Formation energy: −2.007 eV per atom, from hcp Zn (space group P6_3/mmc), antiferromagnetic bcc Cr (space group Im-3m) and O₂ molecules.", "Magnetism: antiferromagnetic, with no net moment. Spins are opposed in 2/3 of the Cr–Cr pairs at 3.00 Å. The spins form (210) layers 0.9 Å apart, two up and two down. The moments within atomic spheres, whose radii are about 0.4 of each atom's shortest bond and so grow with it, are Cr ±2.37 μB.", "This is the lowest state found from six collinear starts. On the structure relaxed from parallel spins, rougher runs with fewer k-points give the states these energies in meV per Cr, by the share of Cr–Cr pairs that are opposed: this order (2/3 at 3.00 Å and 1/3 at 5.20 Å), −50; 2/3 at 3.00 Å and 2/3 at 5.20 Å, −46; half at 3.00 Å and half at 5.20 Å, −35; 1/3 at 3.00 Å and 2/3 at 5.20 Å, −27; parallel, 0. With each relaxed and with the full k-points, this state lies 56 meV per Cr below parallel spins. The list leaves out the state without moments, which lies at +1327.", "This order strains the crystal by up to 0.3% and shifts atoms by up to 0.02 Å, which is averaged out in the structure above.", "Band gap (BLYP): 1.70 eV, direct. That is in the zone of the magnetic cell, which is twice as large as the crystal's primitive cell and folds its bands."]}, "run_times": {"this_calculation": ["BLYP single point, 9 runs: from 3 s (14 atoms, 4×4×4 k-mesh, spin-polarised, light settings) to 45 s (28 atoms, 32 k-points, spin-polarised, light settings) on 4 vCPUs (Intel Xeon), summing to 1.8 min.", "BLYP single point (28 atoms, 150 k-points, spin-polarised): 24 s on 16 vCPUs (Intel Xeon).", "BLYP relaxation (14 atoms, 5×5×5 k-mesh, spin-polarised, 5 steps): 20 s on 4 vCPUs (Intel Xeon).", "BLYP relaxation, 2 runs (28 atoms, 36 k-points, spin-polarised, 5 steps): 2.1 to 2.2 min each on 16 vCPUs (Intel Xeon).", "BLYP single point with band energies, 3 runs (28 atoms, 150 k-points, spin-polarised): from 90 s (bands at 23 k-points) to 2.4 min (bands at 65 k-points) on 16 vCPUs (Intel Xeon), summing to 5.8 min.", "Together these used 2.9 vCPU-hours."]}}